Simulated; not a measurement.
{"formula": "CoRu", "space_group": "Pmma", "property": "plasma frequency and Fermi velocity", "method": {"name": "r²SCAN", "program": "The DFT code and BoltzTraP2 26.3.1", "known_error": "In our tests on 28 metals, its plasma frequencies missed the measured ones by 13% in the median and were mostly too high, most of all in the magnets Fe and FeSn, at 1.7 and 2.6 times the measured."}, "notes": ["BoltzTraP2 interpolated the bands from 2376 irreducible k-points. The sums over the Fermi surface are at 300 K, without spin–orbit coupling. The plasma frequency is Drude's, unscreened. All electrons are taken to have one mean free path λ, which isn't calculated. Correlations that make electrons heavier are left out.", "These are the figures of the magnetic order that is given, and can change much with that order.", "The remaining notes are on the crystal's structure and ground state.", "r²SCAN puts the magnetic metals Cr, Fe and Co too low in energy beside many of their compounds, so one that has been made can seem unstable, most of all where that element is among its competing phases.", "r²SCAN can give a metal moments that are too large, or that the real one lacks, and can choose the wrong order."], "structure": {"cell": {"a": 4.134, "b": 2.654, "c": 4.422}, "sites": [["Co", "2e", 0.25, 0, 0.1644], ["Ru", "2f", 0.25, 0.5, 0.6747]], "relaxed_in": "r²SCAN", "starting_structure": "an ordered model of a disordered alloy, made by putting other elements into a structure from the Materials Project or the Crystallography Open Database and relaxing it with the learned potential PET-OMat"}, "values": {"plasma_frequency_eV": 4.92, "rms_fermi_velocity_1e5_m_per_s": 3.42, "resistivity_times_mean_free_path_1e-16_ohm_m2": 7.61, "lowest_plasma_frequency_eV": 4.21, "highest_plasma_frequency_eV": 5.87, "resistivity_times_mean_free_path_along_best_axis_1e-16_ohm_m2": 5.65, "resistivity_times_mean_free_path_along_worst_axis_1e-16_ohm_m2": 9.66}, "ground_state": {"method": "r²SCAN", "program": "dft", "energy_above_hull_meV_per_atom": 183, "magnetic_order": "antiferromagnetic"}, "notes_on_the_results": {"notes": ["The plasma frequency is 5.87 eV along b, 4.54 along a and 4.21 along c, with a root mean square of 4.92.", "The resistivity times λ is 5.65 × 10⁻¹⁶ Ω m² along b, 8.79 along a and 9.66 along c, with a harmonic mean of 7.61."]}, "run_times": {"this_property": ["r²SCAN single point with band energies, 12 runs (8 atoms, 2,080 k-points, spin-polarised): from 14 s (bands at 140 k-points) to 29 s (bands at 475 k-points) on 16 vCPUs (AMD EPYC), summing to 4.7 min.", "BoltzTraP2, band interpolation and Boltzmann transport, 4 runs (8 atoms, 22 bands): from 8 s (140 irreducible k-points) to 43 s (2,376 irreducible k-points) on 4 vCPUs (AMD EPYC), summing to 75 s.", "Together these used 81 vCPU-minutes."]}}